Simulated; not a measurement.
{"formula": "Ta2Pd4Pt", "space_group": "C2/m", "property": "relaxed structure and formation energy", "method": {"name": "r²SCAN", "program": "dft", "known_error": "On alloys and other crystals with few anions or none in our tests, it missed measured formation enthalpies by 0.05 eV per atom and volumes by 1.5% on average. Its competing phases and elements may have used any of our builds. Put on one zero, their energies agreed within 0.13 meV per atom in nine of ten, but about one magnetic run in fifty ended in another state."}, "notes": ["A learned potential took the relaxation's first steps, and DFT finished it. No distortion of lower symmetry was looked for, except any that an order of spins or orbitals brings, so the crystal may be unstable against one.", "The values with spin–orbit coupling rest on a further run, with no atom moved. All the others leave it out.", "The hull is built from a list of measured and predicted phases of these elements, in the same method. Most of those were relaxed by a learned potential and then loosely by DFT, which in a few left the potential's cell as it was.", "In our tests the cohesive energies of 22 transition metals missed by 0.4 eV per atom on average, and a compound carries its elements' errors in proportion.", "The states at the Fermi level are averaged over about 0.1 eV.", "A label such as Pd1 counts that element's sites, in the structure's order.", "The formation energy is relative to bcc Ta, fcc Pd (ferromagnetic in r²SCAN, unlike the real metal; the moments lower that metal by about 10 meV per Pd atom) and fcc Pt.", "Our list of phases has no other structure of this formula, so none was compared."], "values": {"formation_energy_eV_per_atom": -0.515, "energy_above_hull_meV_per_atom": 45, "cohesive_energy_eV_per_atom": 5.94, "band_gap_eV": 0.0, "states_at_fermi_level_per_eV_per_atom": 0.49, "unenhanced_sommerfeld_coefficient_mJ_per_K2_per_mol_of_atoms": 1.15, "density_g_per_cm3": 15.05, "volume_Å3_per_atom": 15.49, "magnetic_order": "none", "formation_energy_with_spin_orbit_eV_per_atom": -0.511, "band_gap_with_spin_orbit_eV": 0.0, "states_at_fermi_level_with_spin_orbit_per_eV_per_atom": 0.5, "dimensions_of_bonding": 3, "is_polar": false, "nearest_neighbours_Å": {"Ta–Pt": 2.71, "Pd–Pd": 2.72, "Ta–Pd": 2.73}, "neighbours": {"Ta": "2 Pt at 2.71 Å, 9 Pd at 2.73 to 2.86 Å and 1 Ta at 3.08 Å [cuboctahedron]", "Pd1": "6 Pd at 2.72 to 2.90 Å, 5 Ta (2 at 2.77, 2 at 2.81 and 1 at 2.86 Å) and 1 Pt at 2.89 Å [cuboctahedron]", "Pd2": "4 Ta (2 at 2.73, 1 at 2.81 and 1 at 2.84 Å), 5 Pd (2 at 2.76, 2 at 2.78 and 1 at 2.90 Å) and 3 Pt (2 at 2.79 and 1 at 2.82 Å) [cuboctahedron]", "Pt": "4 Ta at 2.71 Å and 8 Pd (4 at 2.79, 2 at 2.82 and 2 at 2.89 Å) [cuboctahedron]"}, "shortest_distances_of_other_pairs_Å": {"Pt–Pt": 3.79}, "lowest_mixture_of_other_formulas": [{"formula": "TaPd3", "space_group": "I4/mmm", "share_of_atoms": 0.571, "formation_energy_eV_per_atom": -0.481, "structure_is_from": "the Materials Project"}, {"formula": "TaPdPt", "space_group": "Ama2", "share_of_atoms": 0.429, "formation_energy_eV_per_atom": -0.664, "structure_is_by_analogy": true}], "energy_above_that_mixture_meV_per_atom": 45}, "structure": {"cell": {"a": 9.013, "b": 3.786, "c": 6.39, "beta": 96.21}, "sites": [["Ta", "4i", 0.4225, 0, 0.2727], ["Pd", "4i", 0.1372, 0, 0.4305], ["Pd", "4i", 0.2856, 0, 0.8566], ["Pt", "2a", 0, 0, 0]], "relaxed_in": "r²SCAN", "before_relaxation": {"source": "a calculated one from the Alexandria database", "space_group": "C2/m", "cell": {"a": 9.081, "b": 3.828, "c": 6.426, "beta": 96.16}, "sites": [["Ta", "4i", 0.4228, 0, 0.2726], ["Pd", "4i", 0.1371, 0, 0.4305], ["Pd", "4i", 0.2857, 0, 0.8569], ["Pt", "2a", 0, 0, 0]]}}, "notes_on_the_results": {"notes": ["No lower state came from starting with parallel or opposed spins."]}, "run_times": {"relaxation_and_ground_state": ["The learned potential PET-MAD, first guess at the structure, which DFT may not use (7 atoms): 13 s on 4 vCPUs (AMD EPYC).", "r²SCAN single point, 8 runs (7 atoms): from 9 s (300 k-points, light settings) to 28 s (810 k-points) on 4 vCPUs (AMD EPYC), summing to 2.2 min.", "r²SCAN single point, 4 runs (14 atoms, spin-polarised, light settings): from 12 s (160 k-points) to 18 s (150 k-points) on 16 vCPUs (AMD EPYC), summing to 62 s.", "r²SCAN relaxation (7 atoms, 360 k-points, 6 steps): 11 s on 16 vCPUs (AMD EPYC).", "r²SCAN single point with band energies (7 atoms, 432 k-points, bands at 543 k-points): 10 s on 16 vCPUs (AMD EPYC).", "r²SCAN single point with density of states (7 atoms, 240 k-points, 1,920-point k-mesh for the density of states): 10 s on 16 vCPUs (AMD EPYC).", "r²SCAN+SOC single point with density of states (7 atoms, 240 k-points, 1,920-point k-mesh for the density of states): 32 s on 16 vCPUs (AMD EPYC).", "Together these used 43 vCPU-minutes."]}}